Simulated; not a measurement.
{"formula": "Ti(CO3)2", "space_group": "P2_1/c", "property": "phonon spectrum", "method": {"name": "harmonic phonons by finite displacements in r²SCAN", "program": "The DFT code for the forces and phonopy 4.13 for the dynamical matrices, with our own scripts for the force constants, their interpolation and the sums", "known_error": "In our tests of r²SCAN on insulators without moments, the highest optical frequency at Γ, without any longitudinal shift, was typically 1.3% from the measured one (91 crystals) and the entropy at 298 K 1.2% (62), with nine in ten within about 6 and 4%, but one soft polar mode was 30% too low. Those tests had phonopy's usual interpolation, and not this one, which hasn't been tested against measurement. It's least sure for the softest sound waves, which it can make too stiff or too soft, and so for the displacements, above all in layers, chains or molecules."}, "notes": ["The force constants are from frozen waves at 8 distinct wavevectors, on a superlattice that is at least 9 Å across. 2 further waves were calculated apart, and the interpolation doesn't use them.", "The LO–TO splitting is from Born charges and ε∞ found by perturbation theory with r²SCAN.", "The optical frequencies at Γ are without the shift of the longitudinal modes.", "On a superlattice under 10 Å across the displacements may be off by 5% or more, since it has few of the long waves on which they rest.", "The sums over the modes are given whether or not the crystal survives to each temperature, and leave out anharmonicity and thermal expansion.", "An instability between the calculated wavevectors could be missed, as could a weak one to a uniform strain.", "The Debye temperature is that of a Debye spectrum with the same mean frequency, and can lie far from the usual one, which rests on the sound waves.", "Wavevectors q are in the reciprocal axes of the conventional cell.", "The remaining notes are on the crystal's structure and ground state.", "The gap in r²SCAN is typically 20 to 30% too narrow, by our tests."], "caution": "Some of these results are doubtful; see the notes after them.", "values": {"has_imaginary_modes": false, "highest_frequency_cm-1": 1657, "optical_frequencies_at_gamma_cm-1": [33, 65, 122, 134, 158, 168, 168, 188, 194, 220, 222, 230, 245, 247, 262, 268, 271, 292, 296, 334, 336, 337, 340, 376, 425, 453, 464, 678, 682, 689, 689, 720, 727, 734, 737, 789, 790, 814, 820, 1173, 1180, 1181, 1197, 1326, 1335, 1336, 1420, 1432, 1434, 1437, 1597], "highest_longitudinal_frequency_at_gamma_cm-1": 1655, "frequencies_at_zone_boundary_cm-1": {"q = (0, 1/2, 0)": [45, 45, 80, 80, 96, 96, 148, 148, 158, 158, 207, 207, 216, 216, 242, 242, 254, 254, 273, 273, 300, 300, 333, 333, 376, 376, 394, 394, 514, 514, 682, 682, 692, 692, 731, 731, 736, 736, 789, 789, 817, 817, 1176, 1176, 1189, 1189, 1335, 1335, 1425, 1425, 1428, 1428, 1592, 1592], "q = (0, 0, 1/2)": [48, 48, 70, 70, 80, 80, 161, 161, 179, 179, 185, 185, 219, 219, 249, 249, 258, 258, 283, 283, 294, 294, 319, 319, 378, 378, 404, 404, 492, 492, 683, 683, 691, 691, 724, 724, 737, 737, 803, 803, 820, 820, 1174, 1174, 1188, 1188, 1331, 1331, 1421, 1421, 1426, 1426, 1525, 1525], "q = (1/2, 1/2, 0)": [50, 50, 82, 82, 122, 122, 160, 160, 210, 210, 215, 215, 222, 222, 263, 263, 271, 271, 286, 286, 297, 297, 328, 328, 353, 353, 416, 416, 425, 425, 667, 667, 672, 672, 733, 733, 756, 756, 791, 791, 817, 817, 1175, 1175, 1177, 1177, 1337, 1337, 1372, 1372, 1441, 1441, 1611, 1611], "q = (0, 1/2, 1/2)": [50, 50, 80, 80, 119, 119, 120, 120, 157, 157, 189, 189, 225, 225, 228, 228, 258, 258, 292, 292, 292, 292, 332, 332, 336, 336, 409, 409, 475, 475, 680, 680, 692, 692, 727, 727, 731, 731, 808, 808, 808, 808, 1182, 1182, 1184, 1184, 1338, 1338, 1420, 1420, 1434, 1434, 1524, 1524], "q = (1/2, 0, 1/2)": [56, 56, 68, 68, 128, 128, 168, 168, 194, 194, 210, 210, 228, 228, 249, 249, 258, 258, 295, 295, 311, 311, 319, 319, 372, 372, 399, 399, 440, 440, 668, 668, 673, 673, 733, 733, 749, 749, 804, 804, 807, 807, 1174, 1174, 1180, 1180, 1340, 1340, 1370, 1370, 1446, 1446, 1624, 1624], "q = (1/2, 1/2, 1/2)": [60, 60, 76, 76, 104, 104, 151, 151, 187, 187, 220, 220, 234, 234, 246, 246, 251, 251, 280, 280, 319, 319, 320, 320, 354, 354, 398, 398, 463, 463, 668, 668, 669, 669, 730, 730, 748, 748, 803, 803, 807, 807, 1176, 1176, 1180, 1180, 1351, 1351, 1356, 1356, 1451, 1451, 1624, 1624], "q = (1/2, 0, 0)": [72, 76, 89, 104, 119, 123, 153, 168, 180, 180, 185, 206, 226, 237, 239, 250, 257, 283, 287, 293, 295, 315, 325, 332, 353, 355, 365, 408, 443, 486, 667, 668, 670, 673, 726, 731, 742, 757, 791, 791, 814, 820, 1175, 1176, 1178, 1186, 1330, 1346, 1354, 1387, 1441, 1456, 1560, 1650]}, "dispersion_cm-1": {"(ζ, 0, 0)": {"ζ = 0": [0, 0, 0, 33, 65, 122, 134, 159, 168, 168, 191, 194, 220, 222, 230, 245, 247, 268, 271, 277, 296, 320, 336, 337, 340, 376, 425, 452, 453, 524, 678, 688, 689, 689, 720, 727, 737, 744, 789, 791, 814, 820, 1173, 1180, 1184, 1197, 1326, 1335, 1337, 1420, 1434, 1437, 1597, 1642], "ζ = 1/4*": [45, 52, 67, 74, 104, 134, 161, 169, 179, 184, 196, 211, 223, 230, 241, 243, 246, 263, 273, 292, 308, 316, 325, 341, 351, 382, 392, 394, 434, 510, 674, 674, 679, 686, 725, 729, 741, 746, 790, 791, 815, 819, 1171, 1178, 1179, 1193, 1319, 1348, 1352, 1418, 1440, 1444, 1561, 1648], "ζ = 1/2": [72, 76, 89, 104, 119, 123, 153, 168, 180, 180, 185, 206, 226, 237, 239, 250, 257, 283, 287, 293, 295, 315, 325, 332, 353, 355, 365, 408, 443, 486, 667, 668, 670, 673, 726, 731, 742, 757, 791, 791, 814, 820, 1175, 1176, 1178, 1186, 1330, 1346, 1354, 1387, 1441, 1456, 1560, 1650]}, "(0, ζ, 0)": {"ζ = 0": [0, 0, 0, 33, 66, 123, 134, 159, 168, 169, 188, 194, 220, 222, 242, 246, 247, 262, 268, 271, 292, 304, 334, 336, 337, 376, 425, 452, 464, 534, 682, 689, 689, 691, 727, 733, 734, 737, 789, 790, 814, 820, 1173, 1180, 1181, 1197, 1335, 1336, 1416, 1420, 1432, 1437, 1588, 1597], "ζ = 1/4*": [23, 47, 49, 61, 86, 118, 126, 141, 165, 175, 198, 201, 219, 226, 230, 245, 259, 259, 263, 274, 296, 304, 333, 335, 349, 376, 402, 433, 487, 530, 681, 685, 690, 693, 728, 733, 734, 736, 789, 790, 815, 819, 1173, 1179, 1183, 1195, 1335, 1336, 1420, 1421, 1430, 1435, 1589, 1596], "ζ = 1/2": [45, 45, 80, 80, 96, 96, 148, 148, 158, 158, 207, 207, 216, 216, 242, 242, 254, 254, 273, 273, 300, 300, 333, 333, 376, 376, 394, 394, 514, 514, 682, 682, 692, 692, 731, 731, 736, 736, 789, 789, 817, 817, 1176, 1176, 1189, 1189, 1335, 1335, 1425, 1425, 1428, 1428, 1592, 1592]}, "(0, 0, ζ)": {"ζ = 0": [0, 0, 0, 33, 65, 122, 134, 166, 168, 168, 194, 196, 222, 227, 230, 245, 247, 265, 268, 271, 296, 300, 336, 337, 340, 376, 425, 453, 455, 508, 678, 689, 689, 693, 720, 727, 737, 737, 789, 814, 820, 822, 1173, 1180, 1182, 1197, 1326, 1335, 1399, 1420, 1434, 1437, 1472, 1597], "ζ = 1/4*": [32, 33, 42, 57, 73, 101, 150, 167, 167, 178, 188, 192, 220, 223, 242, 247, 253, 260, 275, 277, 295, 296, 327, 331, 356, 376, 407, 438, 469, 505, 680, 687, 689, 692, 721, 727, 737, 737, 793, 811, 820, 822, 1173, 1178, 1181, 1194, 1328, 1333, 1407, 1421, 1432, 1433, 1486, 1573], "ζ = 1/2": [48, 48, 70, 70, 80, 80, 161, 161, 179, 179, 185, 185, 219, 219, 249, 249, 258, 258, 283, 283, 294, 294, 319, 319, 378, 378, 404, 404, 492, 492, 683, 683, 691, 691, 724, 724, 737, 737, 803, 803, 820, 820, 1174, 1174, 1188, 1188, 1331, 1331, 1421, 1421, 1426, 1426, 1525, 1525]}}, "density_of_states": {"bin_width_cm-1": 100, "percent_of_modes": [8, 12, 18, 12, 5, 0, 7, 10, 5, 0, 0, 7, 0, 6, 5, 2, 1]}, "mean_frequency_cm-1": 600, "mean_frequency_by_element_cm-1": {"Ti": 307, "C": 993, "O": 518}, "debye_temperature_of_the_mean_frequency_K": 1152, "widest_gap_cm-1": 344, "branch_groups": [{"branches": 30, "range_cm-1": [0, 534], "kinetic_energy_percent": {"O": 74, "Ti": 19}}, {"branches": 4, "range_cm-1": [666, 695], "kinetic_energy_percent": {"O": 86, "C": 12}}, {"branches": 4, "range_cm-1": [720, 759], "kinetic_energy_percent": {"O": 85, "C": 13}}, {"branches": 4, "range_cm-1": [789, 824], "kinetic_energy_percent": {"C": 75, "O": 25}}, {"branches": 4, "range_cm-1": [1168, 1197], "kinetic_energy_percent": {"O": 98}}, {"branches": 8, "range_cm-1": [1318, 1657], "kinetic_energy_percent": {"C": 72, "O": 27}}], "zero_point_energy_meV_per_atom": 111.7, "vibrational_free_energy_meV_per_atom": {"50 K": 111, "100 K": 110, "200 K": 103, "298 K": 89, "600 K": 21, "1000 K": -118}, "vibrational_entropy_J_per_K_mol_atoms": {"50 K": 1.3, "100 K": 4.2, "200 K": 10.2, "298 K": 15.4, "600 K": 27.7, "1000 K": 38.7}, "isochoric_heat_capacity_J_per_K_mol_atoms": {"50 K": 2.4, "100 K": 6.2, "200 K": 11.4, "298 K": 14.6, "600 K": 20.2, "1000 K": 22.8}, "isochoric_specific_heat_at_298_K_J_per_g_K": 0.785, "mean_on_site_force_constant_N_per_m": {"Ti": 373, "C": 859, "O": 409}, "rms_displacement_along_one_axis_at_298_K_Å": null, "rms_displacement_along_one_axis_at_0_K_Å": null, "rms_displacement_by_axis_at_298_K_Å": null}, "structure": {"cell": {"a": 4.716, "b": 8.043, "c": 6.383, "beta": 120.23}, "sites": [["Ti", "2a", 0, 0, 0], ["C", "4e", 0.3687, 0.1926, 0.7989], ["O", "4e", 0.2077, 0.0734, 0.8235], ["O", "4e", 0.2385, 0.1622, 0.2451], ["O", "4e", 0.3503, 0.6704, 0.6759]], "relaxed_in": "r²SCAN", "starting_structure": "a calculated one from the Open Quantum Materials Database"}, "ground_state": {"method": "r²SCAN", "program": "dft", "energy_above_hull_meV_per_atom": 47, "magnetic_order": "none"}, "notes_on_the_results": {"notes": ["For the interpolation, each force constant, apart from the dipoles' part, which is summed by Ewald's method, is shared among its pair's periodic images, with weights that fall as the seventh power of their distance, and the shares are then adjusted to meet Born and Huang's conditions of rotational invariance and zero stress. That leaves the modes at the superlattice's own wavevectors as they were calculated.", "Calculated apart, the lowest mode is 34 cm⁻¹ at q = (1/5, 1/5, −1/5), where the interpolation gives 36, and 51 cm⁻¹ at q = (1/5, 0, 1/5), where the interpolation gives 54.", "The zone's boundary is listed only where a wave doubles the cell. The softest mode there has 66% of its kinetic energy on O and 27% on Ti, and moves the atoms mostly along c. O moves furthest.", "Every element moves unusually far, at least in one direction, so the interpolation may have made a sound branch too soft. So the displacements are unsettled and may be far off, and the sums at 50 to 200 K are less sure than the rest.", "The dispersion's lines are in the reciprocal axes of the conventional cell, and run from Γ up to the wave that doubles the primitive cell. A point with * is interpolated, which is least sure for the lowest branches, and can make a real mode imaginary, or an imaginary one real. At ζ = 0 the longitudinal modes have their shift for that direction. On a superlattice under 10 Å across, a low mode with * can be off by half or more, as one was in our test of HfVGe. Here the interpolation may well make the lowest modes too soft."]}, "run_times": {"this_property": ["r²SCAN single point, 72 runs: from 14 s (18 atoms, 128 k-points) to 8.8 min (90 atoms, 30 k-points) on 4 vCPUs, summing to 2.0 h.", "r²SCAN single point, 97 runs: from 5 s (18 atoms, 128 k-points) to 1.9 min (90 atoms, 30 k-points) on 16 vCPUs, summing to 46 min.", "r²SCAN single point, 6 runs: from 3 s (36 atoms, 64 k-points) to 4 s (90 atoms, 24 k-points) on one H100 GPU, summing to 21 s.", "r²SCAN DFPT permittivity and Born charges with their ground state (18 atoms, 90 k-points, further k-points of its own for the field's response): 9 s on 16 vCPUs (AMD EPYC).", "phonopy, phonon spectrum and thermal properties from given force constants (18 atoms): 17 s on 4 vCPUs (Intel Xeon).", "phonopy, phonon spectrum and thermal properties from given force constants (18 atoms): 58 s on 1 vCPU (Intel Xeon).", "phonopy, phonon density of states from given force constants (18 atoms): 19 s on 1 vCPU (Intel Xeon).", "phonopy, phonon dispersion from given force constants (18 atoms): 1 s on 1 vCPU (Intel Xeon).", "Together these used 20 vCPU-hours and 21 s of an H100."]}}